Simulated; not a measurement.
{"formula": "YFeF6", "space_group": "Fm-3m", "property": "electric field gradients and quadrupole couplings", "method": {"name": "r²SCAN+U (U = 2.5 eV on Fe)", "program": "dft", "known_error": "In our tests on 74 crystals, none a known magnet or with a U, 83 quadrupole couplings lay typically 10% from the measured ones, but small ones can be far off, and in four salts with nearly degenerate d orbitals Fe's Mössbauer splittings were mostly 1.6 to 3 times too large."}, "notes": ["The gradients are for atoms at rest. Vzz is the tensor's principal value of largest size.", "The gradients are those of the magnetic state, whose order, uneven filling of the orbitals or slight distortion can give a site a gradient or an asymmetry that the structure's symmetry forbids. Where it makes a site's atoms differ, the largest is given.", "The remaining notes are on the crystal's structure and ground state.", "In our tests on five chlorides and bromides, the gap in r²SCAN with a U was up to 1.5 eV too narrow. We have tested no fluoride, whose gap may be several eV too narrow.", "r²SCAN+U can choose the wrong magnetic order, or give one to a crystal that really has none."], "structure": {"cell": {"a": 8.215}, "sites": [["Y", "4a", 0, 0, 0], ["Fe", "4b", 0.5, 0.5, 0.5], ["F", "24e", 0.2644, 0, 0]], "relaxed_in": "r²SCAN+U (U = 2.5 eV on Fe)", "starting_structure": "a calculated one from the Alexandria database"}, "values": {"sites": {"Y": {"Vzz_1e21_V_per_m2": -0.008, "asymmetry": 0.0}, "Fe": {"Vzz_1e21_V_per_m2": 0.0}, "F": {"Vzz_1e21_V_per_m2": 8.06, "asymmetry": 0.0, "Vzz_axis": "along ⟨100⟩ (towards a neighbouring Fe)"}}}, "ground_state": {"method": "r²SCAN+U", "program": "dft", "energy_above_hull_meV_per_atom": 59, "magnetic_order": "antiferromagnetic"}, "notes_on_the_results": {"notes": ["Among the atoms of F, Vzz lies along 3 different directions.", "By Löwdin's projections, F's p orbital along the axis of Vzz holds 1.82 electrons, and the two across it 1.93 each on average. These counts move charge from anions to cations, so they compare only between sites with like neighbours, and to about 0.03 electron. In our tests an imbalance of under 0.2 electron followed the gradient poorly."]}, "run_times": {"this_property": ["r²SCAN+U single point with electric field gradients (16 atoms, 256 k-points, spin-polarised): 20 s on 16 vCPUs (AMD EPYC).", "r²SCAN+U single point (16 atoms, 256 k-points, spin-polarised): 23 s on 16 vCPUs (AMD EPYC).", "Together these used 11 vCPU-minutes."]}}